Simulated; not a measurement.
{"formula": "Na2Pb3US6", "space_group": "C2/m", "property": "magnetic ground state among collinear orders", "method": {"name": "r²SCAN+rVV10", "program": "dft", "known_error": "On compounds of Ce, Yb and the actinides in our tests, it told rightly whether a magnet has a net moment or is an antiferromagnet in 29 of 41, and gave moments to 30 of 43 that have no magnetic order. Its competing phases and elements may have used any of our builds. Put on one zero, their energies agreed within 0.13 meV per atom in nine of ten, but about one magnetic run in fifty ended in another state."}, "notes": ["The moments are spins alone, and a site's is that within a sphere whose radius is about 0.4 of its atom's shortest bond.", "A label such as S2 counts that element's sites, in the structure's order.", "The values with spin–orbit coupling rest on a further run, with no atom moved and the spins started along c. All the others leave it out. A small change in an actinide's spin doesn't show that the coupling matters little.", "A partly filled 5f shell has several states in r²SCAN, and a calculation can end in one that is up to 0.1 eV per atom above the lowest, with another gap and another ranking of the magnetic orders.", "The moments on uranium are the spins alone, without the orbital moment, which opposes the spin and is usually as large or larger. The real moments on uranium, and their order, may be quite different, or they may vanish.", "r²SCAN puts the filled 5f levels of uranium too high and the empty ones too low, so the real gap may be much wider than r²SCAN's.", "With spin–orbit coupling a gap in r²SCAN+rVV10 is usually too narrow, so it needn't be nearer the real one than the gap without."], "caution": "Some of these results are doubtful; see the notes after them.", "values": {"magnetic_order": "antiferromagnetic", "kind_of_order_is_decided_in_this_method": true, "net_moment_μB_per_formula_unit": 0.0, "site_moments_μB": {"U": [1.93, -1.93], "S2": [0.03, -0.03]}, "with_spin_orbit": {"sizes_of_spin_moments_μB": {"U": 1.79}}, "without_it_on_the_same_k_points": {"sizes_of_spin_moments_μB": {"U": 1.93}}, "list_of_orders": [{"order": "the ground state's order (spins opposed in all of the U–U pairs at 7.06 Å, none at 7.10 Å and all at 7.20 Å)", "energy_meV_per_magnetic_atom": -0.6}, {"order": "spins opposed in half of the U–U pairs at 7.06 Å, all at 7.10 Å and none at 7.20 Å", "energy_meV_per_magnetic_atom": -0.1}, {"order": "spins opposed in half of the U–U pairs at 7.06 Å, all at 7.10 Å and all at 7.20 Å", "energy_meV_per_magnetic_atom": 0.0}, {"order": "parallel spins", "energy_meV_per_magnetic_atom": 0}]}, "structure": {"cell": {"a": 7.101, "b": 12.215, "c": 7.199, "beta": 108.72}, "sites": [["Na", "4g", 0, 0.1663, 0], ["Pb", "2c", 0, 0, 0.5], ["Pb", "4h", 0, 0.3334, 0.5], ["U", "2b", 0, 0.5, 0], ["S", "4i", 0.2683, 0, 0.2475], ["S", "8j", 0.2326, 0.3447, 0.2284]], "relaxed_in": "r²SCAN+rVV10", "starting_structure": "a calculated one from the Alexandria database"}, "ground_state": {"method": "r²SCAN+rVV10", "program": "dft", "energy_above_hull_meV_per_atom": 12}, "notes_on_the_results": {"notes": ["By their coarse meshes of k-points, the list's energies can be several meV off.", "Spins are opposed in all of the U–U pairs at 7.06 Å and in none at 7.10 Å. With its spins parallel, the net moment is 2.00 μB per formula unit, which counts the spin outside the spheres too. The spins lie 7.1 Å or more apart and hardly couple, so they would be paramagnetic at all but the lowest temperatures.", "This is the lowest state found from seven collinear starts. The list's distances and energies, per U, are from rougher runs with fewer k-points, on the structure relaxed from parallel spins. With the full k-points, and relaxed only where that promised a gain, this state lies 0.6 meV per U below parallel spins. Relaxing this order promised next to no gain, so its structure is the one to which the parallel start relaxed. The list leaves out further states, from +0.2 up."]}}